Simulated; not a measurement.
{"formula": "C2H6Br2S", "space_group": "P2_1/c", "property": "band gap", "method": {"name": "HSE06, without phonons or spin–orbit coupling, but for the values that name the coupling", "program": "dft", "known_error": ""}, "notes": ["HSE06's band edges were sought on its k-mesh, at points where the ground state's bands lie at or near their edges, and where its own levels pointed to a narrower gap. So a place that symmetry doesn't fix is usually taken from those bands, and is only rough.", "Coordinates of k are in the reciprocal axes of the conventional cell."], "structure": {"cell": {"a": 7.272, "b": 7.333, "c": 11.226, "beta": 92.96}, "sites": [["C", "4e", 0.1308, 0.2266, 0.4241], ["C", "4e", 0.2861, 0.06, 0.1046], ["H", "4e", 0.0149, 0.2214, 0.4818], ["H", "4e", 0.1207, 0.1556, 0.8647], ["H", "4e", 0.1402, 0.1012, 0.3727], ["H", "4e", 0.1546, 0.085, 0.1441], ["H", "4e", 0.279, 0.5601, 0.547], ["H", "4e", 0.3971, 0.0457, 0.1727], ["S", "4e", 0.3411, 0.2489, 0.5133], ["Br", "4e", 0.2214, 0.7287, 0.3232], ["Br", "4e", 0.2964, 0.0163, 0.6534]], "relaxed_in": "r²SCAN+rVV10", "starting_structure": "a calculated one from the Materials Project"}, "values": {"band_gap_eV": 3.52, "gap_type": "indirect, but nearly direct", "valence_top_at": "zone-boundary point k = (0.5, 0.5, 0)", "conduction_bottom_at": "near k = (0.33, 0.33, 0)", "least_direct_gap_eV": 3.53, "least_direct_gap_at": "near k = (0.4, 0.4, 0.01)", "band_gap_with_spin_orbit_eV": 3.46}, "ground_state": {"method": "r²SCAN+rVV10", "program": "dft", "energy_above_hull_meV_per_atom": 17, "band_gap_eV": 2.73, "magnetic_order": "none"}, "notes_on_the_results": {"notes": ["At their nearest, the two edges' k-points lie 0.20 Å⁻¹ apart.", "The gap with spin–orbit coupling is HSE06's, less the 0.06 eV that the coupling takes from the gap in r²SCAN on this structure."]}, "run_times": {"this_property": ["HSE06 single point with band energies (44 atoms, 18 k-points, bands at 7 k-points): 27 s on 32 vCPUs (AMD EPYC).", "r²SCAN single point (44 atoms, 18 k-points): 14 s on 4 vCPUs (AMD EPYC).", "r²SCAN single point (44 atoms, 75 k-points): 11 s on 16 vCPUs (AMD EPYC).", "r²SCAN single point with band energies, 3 runs (44 atoms, 18 k-points): from 9 s (bands at 26 k-points) to 19 s (bands at 69 k-points) on 16 vCPUs (AMD EPYC), summing to 38 s.", "r²SCAN+SOC single point with band energies (44 atoms, 18 k-points, with a search for the band edges over many further k-points): 14 s on 16 vCPUs (AMD EPYC).", "Together these used 32 vCPU-minutes.", "Of these, the runs added for a study of the band edges with spin–orbit coupling (methods run: r²SCAN, r²SCAN+SOC) used 18 vCPU-minutes.", "A calculation may also rest on runs that weren't added for it."]}}